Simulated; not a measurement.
{"formula": "BaIn2Bi", "space_group": "P4/mmm", "property": "plasma frequency and Fermi velocity", "method": {"name": "r²SCAN+rVV10", "program": "The DFT code and BoltzTraP2 26.3.1", "known_error": "In our tests on 28 metals, its plasma frequencies missed the measured ones by 13% in the median and were mostly too high, most of all in the magnets Fe and FeSn, at 1.7 and 2.6 times the measured."}, "notes": ["BoltzTraP2 interpolated the bands from 2548 irreducible k-points. The sums over the Fermi surface are at 300 K, without spin–orbit coupling. The plasma frequency is Drude's, unscreened. All electrons are taken to have one mean free path λ, which isn't calculated. Correlations that make electrons heavier are left out."], "structure": {"cell": {"a": 4.945, "c": 5.197}, "sites": [["Ba", "1a", 0, 0, 0], ["In", "2e", 0, 0.5, 0.5], ["Bi", "1c", 0.5, 0.5, 0]], "relaxed_in": "r²SCAN+rVV10", "starting_structure": "a calculated one from the Alexandria database"}, "values": {"plasma_frequency_eV": 5.25, "rms_fermi_velocity_1e5_m_per_s": 8.27, "resistivity_times_mean_free_path_1e-16_ohm_m2": 15.7, "lowest_plasma_frequency_eV": 5.18, "highest_plasma_frequency_eV": 5.38, "resistivity_times_mean_free_path_along_best_axis_1e-16_ohm_m2": 14.8, "resistivity_times_mean_free_path_along_worst_axis_1e-16_ohm_m2": 16.2}, "ground_state": {"method": "r²SCAN+rVV10", "program": "dft", "energy_above_hull_meV_per_atom": 140, "magnetic_order": "none"}, "notes_on_the_results": {"notes": ["The plasma frequency is 5.18 eV in the ab plane and 5.38 along c, with a root mean square of 5.25. On their own k-mesh, these sums have 0.49 states per eV and atom at the Fermi level.", "The resistivity times λ is 16.2 × 10⁻¹⁶ Ω m² in the ab plane and 14.8 along c, with a harmonic mean of 15.7.", "The remaining notes are on the crystal's structure and ground state.", "Another structure of this formula, one from Alexandria in space group Cmcm, lies 89 meV per atom below the crystal."]}, "run_times": {"this_property": ["r²SCAN+rVV10 single point with band energies, 2 runs (4 atoms, 320 k-points): 9 s (bands at 164 k-points) and 10 s (bands at 70 k-points) on 4 vCPUs (Intel Xeon).", "r²SCAN+rVV10 single point with band energies, 7 runs (4 atoms, 320 k-points): from 5 s (bands at 390 k-points) to 16 s (bands at 2,548 k-points) on 16 vCPUs, summing to 64 s.", "BoltzTraP2, band interpolation and Boltzmann transport, 5 runs (4 atoms): from 8 s (5 bands, 164 irreducible k-points) to 50 s (5 bands, 2,548 irreducible k-points) on 4 vCPUs (AMD EPYC), summing to 91 s.", "Together these used 24 vCPU-minutes."]}}